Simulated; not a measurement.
{"formula": "BaCaZn2", "space_group": "P4/mmm", "property": "Bader charges", "method": {"name": "r²SCAN, with Bader's analysis of the density", "program": "our DFT code", "known_error": "In our tests on over 100 crystals, our DFT code's and VASP's mean charges of an element differed by 0.01 e in the median, and by about 0.3 e at most, in perchlorates, where our DFT code's match a calculation with all the electrons."}, "notes": ["A Bader charge is not an oxidation state: in a salt it's usually smaller, and in an alloy it also counts how the atoms share the space.", "Our own script averages the atoms' charges, and gives any maximum of the density on a bond between two like atoms of a non-metal or metalloid to those atoms.", "Electrons between the atoms, as in an electride, count as an atom's unless the density has a maximum there."], "values": {"mean_charges_e": {"Ba": 1.02, "Ca": 1.29, "Zn": -1.15}, "mean_basin_volumes_Å3": {"Ba": 31.1, "Ca": 15.7, "Zn": 34.3}}, "structure": {"cell": {"a": 3.9, "c": 7.587}, "sites": [["Ba", "1a", 0, 0, 0], ["Ca", "1b", 0, 0, 0.5], ["Zn", "2h", 0.5, 0.5, 0.3021]], "relaxed_in": "r²SCAN", "starting_structure": "a calculated one from the Alexandria database"}, "ground_state": {"method": "r²SCAN", "program": "our DFT code", "energy_above_hull_meV_per_atom": 59, "magnetic_order": "none"}, "notes_on_the_results": {"notes": ["The remaining notes are on the crystal's structure and ground state.", "The crystal's relaxation began in space group Pmmm with 4 atoms in the primitive cell, and ended within 0.03 Å of the higher symmetry of space group P4/mmm."]}, "run_times": {"this_property": ["Our DFT code, r²SCAN single point with Bader charges (4 atoms, 1,728 k-points): 27 s on 4 vCPUs (AMD EPYC)."]}}